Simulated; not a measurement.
{"material": "Pnma Cr₃C(010) on Pnma CoB(001)", "family": "joints between two conductors", "design": {"substrate": "CoB", "film": "Cr3C", "fit": 1}, "method": "One abrupt interface between two stoichiometric slabs in vacuum, at 0 K, with the film strained to the substrate. Indices are on the axes of each space group's standard setting. Each crystal was relaxed beforehand in r²SCAN+rVV10 in VASP. The learned potential PET-MAD ranked its faces and endings, and with D3 chose the arrangement, and but for magnetic metals and some other magnets set the film's thinning and inner displacements and each slab's far face, which DFT holds as they are. r²SCAN+rVV10 in our DFT code (PAW, 480 eV, dipole correction) relaxed up to 6 Å on each side of the interface, and the same atoms of each slab alone, for up to three pairs of endings. The values are those of the pair with the highest work of separation less the cost of its two cuts, which is the potential's less what the bare slabs gain in DFT.", "check_against_measurements": {"summary": "The works were compared with published values for 30 pairs. The 6 pairs of solid elements, whose values rest on estimated surface energies, were 0.27 J/m² off (root mean square), but the 24 of a metal on a carbide, nitride or boride, mostly measured as liquid drops and then raised by 28% (the median by which the solid metals' calculated surface energies exceed their liquids' measured surface tensions), were 1.3 J/m² too high on average, and their differences hardly beat predicting none (1.15 against 1.26 J/m²). The work functions of 41 faces, nearly all of elements, were 0.31 eV off, and 0.11 eV too low on average. Works between other compounds, and the distance, are unchecked. About a fifth of the library was added after this comparison: most of its magnets, ordered alloys and semimetals, every crystal of over 24 atoms, and those with Pr, Nd or a noble gas.", "properties": {"work of separation": {"bar": "missed, with an error in a change of 1.18 J/m², against a bar of 0.45 and 1.44 for predicting no change", "least_change_taken_as_resolved": "1.45 J/m²"}, "contact potential": {"bar": "missed, with an error in a change of 0.41 eV, against a bar of 0.30 and 0.82 for predicting no change", "least_change_taken_as_resolved": "0.45 eV"}}}, "warnings": ["Nothing tests how far the two crystals would react in time, or whether this interface could be grown. Other faces, endings or oxygen contents can give very different values."], "caution": "Some of these results are doubtful; see the notes after them.", "substrate": {"formula": "CoB", "space_group": "Pnma", "lattice_lengths_A": [5.106, 3.041, 3.88], "face": "(001)", "cells_in_the_ending": 1, "outer_planes_before_relaxing": "CoB, CoB at 1.0 Å, CoB at 1.9 Å, CoB at 2.9 Å", "on_the_relaxed_bare_face": "each element's outermost atom lies at a depth of 0.0 Å for Co and 0.1 Å for B", "bare_work_function_eV": 4.93}, "film": {"formula": "Cr3C", "space_group": "Pnma", "lattice_lengths_A": [5.187, 6.558, 4.47], "face": "(010)", "cells_in_the_ending": 1, "outer_planes_before_relaxing": "Cr₂, Cr₂ at 0.7 Å, Cr₂C₂ at 2.0 Å", "on_the_relaxed_bare_face": "each element's outermost atom lies at a depth of 0.0 Å for Cr and 1.9 Å for C", "note": "The lattice lengths are the unstrained crystal's, and the bare levels the strained film's.", "bare_work_function_eV": 4.35}, "fit": "2 cells of Cr₃C(010) on 3 of CoB(001), with [100] along [100], in 46.6 Å² and 136 atoms; the film is strained by +2.1% and −1.6% in the plane and −0.4% along its normal", "values": {"work_of_separation_J_per_m2": 5.64, "shortest_distance_across_A": 2.05, "contact_potential_eV": -0.58}, "standard_errors": {"work_of_separation_J_per_m2": 0.02, "contact_potential_eV": 0.17}, "definitions": {"work_of_separation_J_per_m2": "The energy to part the interface into two relaxed slabs, with the film still strained.", "shortest_distance_across_A": "The shortest distance between an atom of the substrate and one of the film.", "contact_potential_eV": "The film's work function less the substrate's, on the bare faces that join.", "standard_errors": "Rough allowances for tied endings, a field in a slab, charge in r²SCAN's bands or a semimetal's gap on the k-mesh. They aren't statistical, and leave out the method's own error."}, "search": ["the learned potential PET-MAD, with D3's dispersion, relaxed 96 placings of 6 pairs of endings, and has a work of separation of 5.69 J/m² for this one", "CoB ends, before relaxing and in one cell of its face, in CoB, CoB at 1.0 Å, CoB at 1.9 Å, CoB at 2.9 Å", "Cr₃C ends, before relaxing and in one cell of its face, in Cr₂, Cr₂ at 0.7 Å, Cr₂C₂ at 2.0 Å"], "other_endings": ["in the same DFT with CoB ending in another arrangement of the same planes, which ranks 0.14 J/m² behind: contact potential −0.92 eV and work of separation 5.59 J/m², with a bare work function of 5.27 eV for CoB and Cr–B nearest across (its joined cell's furthest atom, of Cr, moved 1.18 Å)", "in the same DFT with Cr₃C ending in Cr₂, Cr₂C₂ at 1.3 Å, Cr₂ at 2.6 Å, which ranks 0.78 J/m² behind: contact potential −0.60 eV and work of separation 5.05 J/m², with a bare work function of 4.33 eV for Cr₃C and Cr–B nearest across (its joined cell's furthest atom, of Co, moved 1.14 Å)", "another pair of endings ties with the first, in this ranking or in the potential's alone, so its values could have come first"], "bonding": "shortest distance across 2.05 Å (Cr–B, the film's atom first); contacts within 1.17 times their covalent radii and 0.7 Å of both atoms' shortest: Cr–B 21.5 per nm² at 2.05–2.40 Å, Cr–Co 36.5 per nm² at 2.19–2.76 Å", "structure": {"cell_A": [[0.0, 5.106, 0.0], [-9.123, 0.0, 0.0], [0.0, 0.0, 38.4]], "symbols": "B Co Co B B Co Co B B Co Co B B Co Co B B Co Co B B Co Co B B Co Co B B Co Co B B Co Co B B Co Co B B Co Co B B Co Co B B Co Co B B Co Co B B Co Co B B Co Co B B Co Co B B Co Co B Cr Cr C C Cr Cr Cr Cr Cr Cr C C Cr Cr Cr Cr Cr Cr C C Cr Cr Cr Cr Cr Cr C C Cr Cr Cr Cr Cr Cr C C Cr Cr Cr Cr Cr Cr C C Cr Cr Cr Cr Cr Cr C C Cr Cr Cr Cr Cr Cr C C Cr Cr Cr Cr", "substrate_atoms": 72, "positions_from_the_learned_potential_A": [[-5.32, 2.39, 7.46], [-3.8, 1.04, 7.45], [-3.8, 3.43, 8.21], [-5.32, 4.9, 8.22], [-3.8, 0.13, 9.22], [-5.32, 1.62, 9.3], [-5.32, 4.19, 10.21], [-3.8, 2.73, 10.21], [-5.32, 2.38, 11.18], [-3.8, 0.91, 11.18], [-3.8, 3.46, 12.13], [-5.32, 4.94, 12.14], [-3.8, 0.17, 13.11], [-5.32, 1.65, 13.12], [-5.35, 4.19, 14.09], [-3.81, 2.72, 14.07], [-5.35, 2.36, 15.1], [-3.82, 0.92, 15.04], [-3.8, 3.41, 15.94], [-5.29, 4.91, 16.06], [-3.69, 0.18, 16.93], [-5.32, 1.57, 17.11], [-4.88, 4.2, 18.01], [-3.73, 2.45, 18.1], [-2.28, 2.39, 7.46], [-0.76, 1.04, 7.45], [-0.76, 3.43, 8.21], [-2.28, 4.9, 8.22], [-0.76, 0.13, 9.22], [-2.28, 1.62, 9.3], [-2.28, 4.19, 10.21], [-0.76, 2.73, 10.21], [-2.28, 2.38, 11.18], [-0.76, 0.91, 11.18], [-0.76, 3.46, 12.13], [-2.28, 4.94, 12.14], [-0.76, 0.17, 13.11], [-2.28, 1.65, 13.12], [-2.31, 4.19, 14.03], [-0.75, 2.71, 14.04], [-2.26, 2.36, 15.03], [-0.69, 0.92, 15.05], [-0.72, 3.59, 15.82], [-2.25, 4.94, 15.9], [-0.6, 0.93, 18.04], [-2.23, 1.57, 17.02], [-2.23, 3.98, 17.7], [-0.52, 2.6, 17.38], [-8.36, 2.39, 7.46], [-6.84, 1.04, 7.45], [-6.84, 3.43, 8.21], [-8.36, 4.9, 8.22], [-6.84, 0.13, 9.22], [-8.36, 1.62, 9.3], [-8.36, 4.19, 10.21], [-6.84, 2.73, 10.21], [-8.36, 2.38, 11.18], [-6.84, 0.91, 11.18], [-6.84, 3.46, 12.13], [-8.36, 4.94, 12.14], [-6.84, 0.17, 13.11], [-8.36, 1.65, 13.12], [-8.31, 4.21, 14.04], [-6.83, 2.69, 14.08], [-8.36, 2.39, 15.0], [-6.88, 0.91, 15.13], [-6.9, 3.42, 16.03], [-8.36, 5.0, 16.02], [-6.81, 0.05, 17.14], [-7.83, 1.76, 17.94], [-8.67, 4.33, 17.88], [-6.83, 3.49, 18.06], [-8.88, 4.28, 30.95], [-7.95, 1.73, 30.95], [-5.17, 0.96, 30.93], [-7.09, 3.51, 30.93], [-5.69, 2.59, 29.96], [-6.57, 0.03, 29.96], [-8.82, 0.76, 29.06], [-8.0, 3.31, 29.06], [-5.72, 4.05, 27.88], [-6.53, 1.5, 27.88], [-0.15, 2.33, 27.83], [-7.55, 4.88, 27.83], [-7.96, 3.3, 26.58], [-8.86, 0.75, 26.58], [-6.58, 0.0, 25.84], [-5.68, 2.56, 25.84], [-8.84, 4.33, 24.58], [-7.98, 1.78, 24.58], [-5.29, 0.99, 24.58], [-6.97, 3.54, 24.58], [-5.68, 2.56, 23.35], [-6.57, 5.1, 23.35], [-8.85, 0.71, 22.54], [-7.98, 3.27, 22.55], [-5.69, 4.03, 21.32], [-6.55, 1.47, 21.36], [-0.14, 2.29, 21.33], [-7.55, 4.84, 21.33], [-7.94, 3.27, 20.09], [-8.91, 0.66, 20.06], [-6.66, 0.07, 19.36], [-5.68, 2.45, 19.46], [-4.31, 4.28, 30.95], [-3.39, 1.73, 30.95], [-0.61, 0.96, 30.93], [-2.53, 3.51, 30.93], [-1.13, 2.59, 29.96], [-2.01, 0.03, 29.96], [-4.26, 0.76, 29.06], [-3.44, 3.31, 29.06], [-1.16, 4.05, 27.88], [-1.97, 1.5, 27.88], [-4.71, 2.33, 27.83], [-2.98, 4.88, 27.83], [-3.4, 3.3, 26.58], [-4.3, 0.75, 26.58], [-2.02, 0.0, 25.84], [-1.12, 2.56, 25.84], [-4.27, 4.33, 24.58], [-3.42, 1.78, 24.58], [-0.73, 0.99, 24.58], [-2.41, 3.54, 24.58], [-1.12, 2.56, 23.34], [-2.0, 5.1, 23.34], [-4.3, 0.72, 22.54], [-3.41, 3.28, 22.56], [-1.17, 4.05, 21.27], [-2.0, 1.5, 21.36], [-4.66, 2.3, 21.33], [-3.02, 4.84, 21.35], [-3.38, 3.3, 20.03], [-4.33, 0.7, 20.06], [-2.26, 0.34, 19.35], [-0.98, 2.61, 19.34]], "relaxed_positions_A": [[-5.32, 2.39, 7.46], [-3.8, 1.04, 7.45], [-3.8, 3.43, 8.21], [-5.32, 4.9, 8.22], [-3.8, 0.13, 9.22], [-5.32, 1.62, 9.3], [-5.32, 4.19, 10.21], [-3.8, 2.73, 10.21], [-5.32, 2.38, 11.18], [-3.8, 0.91, 11.18], [-3.8, 3.46, 12.13], [-5.32, 4.94, 12.14], [-3.8, 0.17, 13.11], [-5.32, 1.65, 13.12], [-5.35, 4.2, 14.09], [-3.81, 2.72, 14.08], [-5.34, 2.38, 15.09], [-3.83, 0.92, 15.08], [-3.8, 3.41, 15.98], [-5.29, 4.92, 16.08], [-3.69, 0.22, 16.97], [-5.37, 1.59, 17.16], [-4.88, 4.22, 18.05], [-3.7, 2.47, 18.08], [-2.28, 2.39, 7.46], [-0.76, 1.04, 7.45], [-0.76, 3.43, 8.21], [-2.28, 4.9, 8.22], [-0.76, 0.13, 9.22], [-2.28, 1.62, 9.3], [-2.28, 4.19, 10.21], [-0.76, 2.73, 10.21], [-2.28, 2.38, 11.18], [-0.76, 0.91, 11.18], [-0.76, 3.46, 12.13], [-2.28, 4.94, 12.14], [-0.76, 0.17, 13.11], [-2.28, 1.65, 13.12], [-2.31, 4.2, 14.04], [-0.75, 2.71, 14.05], [-2.26, 2.38, 15.03], [-0.72, 0.9, 15.03], [-0.73, 3.57, 15.84], [-2.25, 4.96, 15.92], [-0.63, 0.9, 18.05], [-2.21, 1.59, 17.02], [-2.2, 4.02, 17.74], [-0.5, 2.59, 17.4], [-8.36, 2.39, 7.46], [-6.84, 1.04, 7.45], [-6.84, 3.43, 8.21], [-8.36, 4.9, 8.22], [-6.84, 0.13, 9.22], [-8.36, 1.62, 9.3], [-8.36, 4.19, 10.21], [-6.84, 2.73, 10.21], [-8.36, 2.38, 11.18], [-6.84, 0.91, 11.18], [-6.84, 3.46, 12.13], [-8.36, 4.94, 12.14], [-6.84, 0.17, 13.11], [-8.36, 1.65, 13.12], [-8.31, 4.21, 14.05], [-6.84, 2.69, 14.08], [-8.36, 2.38, 15.02], [-6.86, 0.9, 15.16], [-6.87, 3.41, 16.06], [-8.37, 5.03, 16.03], [-6.82, 0.06, 17.14], [-7.84, 1.75, 17.98], [-8.67, 4.33, 17.92], [-6.83, 3.5, 18.1], [-8.89, 4.25, 31.01], [-7.96, 1.69, 31.02], [-5.19, 0.92, 30.99], [-7.11, 3.47, 30.99], [-5.71, 2.55, 30.03], [-6.58, -0.01, 30.02], [-8.83, 0.72, 29.12], [-8.02, 3.27, 29.12], [-5.74, 4.02, 27.94], [-6.55, 1.47, 27.94], [-0.16, 2.29, 27.89], [-7.56, 4.84, 27.9], [-7.97, 3.26, 26.65], [-8.87, 0.72, 26.64], [-6.59, -0.04, 25.9], [-5.69, 2.52, 25.9], [-8.85, 4.29, 24.64], [-8.0, 1.74, 24.64], [-5.3, 0.95, 24.64], [-6.98, 3.5, 24.64], [-5.72, 2.52, 23.4], [-6.57, 5.06, 23.39], [-8.86, 0.69, 22.6], [-8.02, 3.26, 22.61], [-5.73, 4.01, 21.4], [-6.57, 1.44, 21.41], [-0.13, 2.27, 21.37], [-7.59, 4.81, 21.37], [-7.89, 3.22, 20.1], [-8.93, 0.65, 20.09], [-6.71, 0.13, 19.4], [-5.64, 2.46, 19.49], [-4.33, 4.25, 31.01], [-3.4, 1.69, 31.02], [-0.62, 0.92, 30.99], [-2.55, 3.47, 30.99], [-1.15, 2.55, 30.03], [-2.02, -0.01, 30.02], [-4.27, 0.72, 29.12], [-3.45, 3.27, 29.12], [-1.18, 4.02, 27.94], [-1.99, 1.47, 27.94], [-4.72, 2.29, 27.89], [-3.0, 4.84, 27.9], [-3.41, 3.26, 26.65], [-4.31, 0.72, 26.64], [-2.03, -0.04, 25.9], [-1.13, 2.52, 25.9], [-4.29, 4.29, 24.64], [-3.44, 1.74, 24.64], [-0.74, 0.95, 24.64], [-2.42, 3.5, 24.64], [-1.16, 2.52, 23.38], [-1.99, 5.06, 23.39], [-4.29, 0.7, 22.61], [-3.45, 3.27, 22.61], [-1.19, 4.03, 21.29], [-2.01, 1.49, 21.4], [-4.67, 2.27, 21.39], [-3.04, 4.83, 21.38], [-3.4, 3.27, 20.07], [-4.4, 0.65, 20.09], [-2.31, 0.35, 19.39], [-1.0, 2.58, 19.39]], "largest_force_eV_per_A": 0.01}, "notes_on_the_results": {"warnings": ["The joined cell has rearranged, moving an atom of B in CoB by 1.3 Å, and another search could end elsewhere."]}, "run_times": ["structure search with the learned potential PET-MAD and D3 (136 atoms): 539 s on 16 vCPUs (AMD EPYC).", "r²SCAN+rVV10 relaxation of a slab in our DFT code, 7 runs (64 to 136 atoms): 54 to 774 s each on 16 vCPUs (AMD EPYC, Intel Xeon).", "r²SCAN+rVV10 single point of a slab in our DFT code, 7 runs (64 to 136 atoms): 56 to 372 s each on 16 vCPUs (Intel Xeon)."]}